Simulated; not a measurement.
{"formula": "TlCeMnS3", "space_group": "Pnma", "property": "Bader charges", "method": {"name": "r²SCAN, with Bader's analysis of the density", "program": "our DFT code", "known_error": "In our tests on over 100 crystals, our DFT code's and VASP's mean charges of an element differed by 0.01 e in the median, and by about 0.3 e at most, in perchlorates, where our DFT code's match a calculation with all the electrons."}, "notes": ["A Bader charge is not an oxidation state: in a salt it's usually smaller, and in an alloy it also counts how the atoms share the space.", "Our own script averages the atoms' charges, and gives any maximum of the density on a bond between two like atoms of a non-metal or metalloid to those atoms.", "The values leave out spin–orbit coupling.", "The remaining notes are on the crystal's structure and ground state.", "r²SCAN leaves the 4f electron of trivalent Ce at the Fermi level, which can make an insulator a metal. A partly filled 4f shell has several states in r²SCAN, and a calculation can end in one that is up to 0.1 eV per atom above the lowest.", "r²SCAN can choose the wrong magnetic order, or give one to a crystal that really has none."], "caution": "The crystal's structure or ground state is in some doubt; see the notes after the results.", "structure": {"cell": {"a": 11.456, "b": 4.272, "c": 12.031}, "sites": [["Tl", "4c", 0.1615, 0.25, 0.0107], ["Ce", "4c", 0.0135, 0.25, 0.671], ["Mn", "4c", 0.2478, 0.25, 0.2965], ["S", "4c", 0.1095, 0.25, 0.4436], ["S", "4c", 0.2798, 0.25, 0.7075], ["S", "4c", 0.4515, 0.25, 0.3275]], "relaxed_in": "r²SCAN", "starting_structure": "a calculated one from the Open Quantum Materials Database"}, "values": {"mean_charges_e": {"Tl": 0.61, "Ce": 1.9, "Mn": 1.16, "S": -1.22}, "mean_basin_volumes_Å3": {"Tl": 29.4, "Ce": 20.6, "Mn": 12.7, "S": 28.2}}, "ground_state": {"method": "r²SCAN", "program": "our DFT code", "energy_above_hull_meV_per_atom": 10, "magnetic_order": "antiferromagnetic"}, "notes_on_the_results": {"notes": ["The remaining notes are on the crystal's structure and ground state.", "Beside the open 4f shell of trivalent Ce, the gap in r²SCAN usually opens at the 4f levels, and one of this size was typically a third of HSE06's in our tests."]}, "run_times": {"this_property": ["Our DFT code, r²SCAN single point with Bader charges (48 atoms, 45 k-points, spin-polarised): 8.2 min on 32 vCPUs (Intel Xeon)."]}}